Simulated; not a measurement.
{"formula": "Nb2BeGe", "space_group": "P2_1/m", "property": "relaxed structure and formation energy", "method": {"name": "r²SCAN", "program": "dft", "known_error": "On alloys and other crystals with few anions or none in our tests, it missed measured formation enthalpies by 0.05 eV per atom and volumes by 1.5% on average. Its competing phases and elements may have used any of our builds. Put on one zero, their energies agreed within 0.13 meV per atom in nine of ten, but about one magnetic run in fifty ended in another state."}, "notes": ["A learned potential took the relaxation's first steps, and DFT finished it. No distortion of lower symmetry was looked for, except any that an order of spins or orbitals brings, so the crystal may be unstable against one.", "The hull is built from a list of measured and predicted phases of these elements, in the same method. Most of those were relaxed by a learned potential and then loosely by DFT, which in a few left the potential's cell as it was.", "In our tests the cohesive energies of 22 transition metals missed by 0.4 eV per atom on average, and a compound carries its elements' errors in proportion.", "The states at the Fermi level are averaged over about 0.1 eV.", "A label such as Nb1 counts that element's sites, in the structure's order.", "The formation energy is relative to bcc Nb, hcp Be and diamond Ge.", "Our list of phases has no other structure of this formula, so none was compared."], "values": {"formation_energy_eV_per_atom": -0.509, "energy_above_hull_meV_per_atom": 0, "cohesive_energy_eV_per_atom": 5.64, "band_gap_eV": 0.0, "states_at_fermi_level_per_eV_per_atom": 0.22, "unenhanced_sommerfeld_coefficient_mJ_per_K2_per_mol_of_atoms": 0.52, "density_g_per_cm3": 7.55, "volume_Å3_per_atom": 14.71, "magnetic_order": "none", "dimensions_of_bonding": 3, "is_polar": false, "nearest_neighbours_Å": {"Be–Ge": 2.25, "Nb–Be": 2.54}, "neighbours": {"Nb1": "4 Be (1 at 2.54, 2 at 2.57 and 1 at 2.85 Å), 3 Ge (2 at 2.64 and 1 at 2.72 Å) and 10 Nb at 3.02 to 3.59 Å", "Nb2": "3 Be (2 at 2.56 and 1 at 2.81 Å), 4 Ge (2 at 2.64, 1 at 2.67 and 1 at 2.71 Å) and 7 Nb at 3.09 to 3.41 Å", "Be": "2 Ge at 2.25 Å (104° apart) and 7 Nb at 2.54 to 2.85 Å", "Ge": "2 Be at 2.25 Å (104° apart) and 7 Nb at 2.64 to 2.72 Å"}, "shortest_distances_of_other_pairs_Å": {"Be–Be": 3.54, "Ge–Ge": 3.54}, "lowest_mixture_of_other_formulas": [{"formula": "Nb5BeGe3", "space_group": "P6_3/mcm", "share_of_atoms": 0.643, "formation_energy_eV_per_atom": -0.537, "structure_is_by_analogy": true}, {"formula": "NbBe3", "space_group": "R-3m", "share_of_atoms": 0.214, "formation_energy_eV_per_atom": -0.26, "structure_is_from": "the Materials Project"}, {"formula": "Nb5BeGe2", "space_group": "I4/mcm", "share_of_atoms": 0.143, "formation_energy_eV_per_atom": -0.46, "structure_is_by_analogy": true}], "energy_above_that_mixture_meV_per_atom": -42}, "structure": {"cell": {"a": 5.068, "b": 3.537, "c": 7.003, "beta": 110.36}, "sites": [["Nb", "2e", 0.1883, 0.25, 0.4283], ["Nb", "2e", 0.1992, 0.25, 0.9184], ["Be", "2e", 0.6546, 0.25, 0.2888], ["Ge", "2e", 0.6382, 0.25, 0.7827]], "relaxed_in": "r²SCAN", "before_relaxation": {"source": "a calculated one from the Open Quantum Materials Database", "space_group": "P2_1/m", "cell": {"a": 5.087, "b": 3.548, "c": 7.033, "beta": 110.4}, "sites": [["Nb", "2e", 0.1878, 0.25, 0.4287], ["Nb", "2e", 0.1996, 0.25, 0.9179], ["Be", "2e", 0.6555, 0.25, 0.2892], ["Ge", "2e", 0.6384, 0.25, 0.7827]]}}, "notes_on_the_results": {"notes": ["The relaxed crystal is itself among the listed phases, one from OQMD.", "No lower state came from starting with parallel spins.", "Its electrons could fill whole bands, but these overlap the next by at least 0.77 eV."]}, "run_times": {"relaxation_and_ground_state": ["The learned potential PET-MAD, first guess at the structure, which DFT may not use (8 atoms): 21 s on 4 vCPUs (AMD EPYC).", "r²SCAN single point, 5 runs (8 atoms): from 3 s (270 k-points, light settings) to 16 s (756 k-points) on 4 vCPUs, summing to 52 s.", "r²SCAN relaxation (8 atoms, 324 k-points, 6 steps): 19 s on 4 vCPUs (Intel Xeon 6975P-C).", "r²SCAN relaxation (8 atoms, 756 k-points, 4 steps): 4 s on one H100 GPU.", "r²SCAN single point with band energies (8 atoms, 378 k-points, bands at 530 k-points): 32 s on 4 vCPUs (Intel Xeon Platinum 8488C).", "Together these used 8.3 vCPU-minutes and 4 s of an H100."]}}